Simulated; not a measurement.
{"formula": "YbB2C", "space_group": "P4_2/mbc", "property": "Bader charges", "method": {"name": "r²SCAN, with Bader's analysis of the density", "program": "our DFT code", "known_error": "In our tests on over 100 crystals, our DFT code's and VASP's mean charges of an element differed by 0.01 e in the median, and by about 0.3 e at most, in perchlorates, where our DFT code's match a calculation with all the electrons."}, "notes": ["Sites are numbered by element in the order of the structure's list, and are given only where an element's atoms differ by 0.05 e or more.", "A Bader charge is not an oxidation state: in a salt it's usually smaller, and in an alloy it also counts how the atoms share the space.", "Our own script averages the atoms' charges, and gives any maximum of the density on a bond between two like atoms of a non-metal or metalloid to those atoms.", "Electrons between the atoms, as in an electride, count as an atom's unless the density has a maximum there.", "The values leave out spin–orbit coupling.", "The remaining notes are on the crystal's structure and ground state.", "A real form can lie above another if it is made at high pressure or temperature. DFT can also misrank two forms, as r²SCAN puts rutile above anatase, and hcp Co above bcc.", "r²SCAN binds trivalent Yb too weakly, by about 0.6 eV for each Yb atom beyond its usual error, and divalent YbCl₂ by 0.4, in our tests against measurement. It also puts Yb's filled 4f levels too high, which narrows the gap of a compound of divalent Yb or closes it."], "caution": "The crystal's structure or ground state is in some doubt; see the notes after the results.", "structure": {"cell": {"a": 6.74, "c": 7.372}, "sites": [["Yb", "8g", 0.1886, 0.6886, 0.25], ["B", "8h", 0.0343, 0.1504, 0], ["B", "8h", 0.0949, 0.4035, 0], ["C", "8h", 0.1781, 0.9585, 0]], "relaxed_in": "r²SCAN", "starting_structure": "a calculated one from the Materials Project"}, "values": {"mean_charges_e": {"Yb": 1.56, "B": 0.46, "C": -2.48}, "charges_of_unlike_sites_e": {"B1": 0.73, "B2": 0.19}, "mean_basin_volumes_Å3": {"Yb": 13.4, "B": 7.3, "C": 13.8}}, "ground_state": {"method": "r²SCAN", "program": "our DFT code", "energy_above_hull_meV_per_atom": 13, "magnetic_order": "antiferromagnetic"}, "notes_on_the_results": {"notes": ["The remaining notes are on the crystal's structure and ground state.", "The crystal lies 13 meV per atom above another structure of this formula, one built by analogy with a form of LuB₂C, in space group Pbam.", "Only some starts reach its moments, and DFT often gives such a metal moments that the real one lacks, so this one's may not be real.", "Spin–orbit coupling takes the ground state's density of states at the Fermi level from 0.40 to 0.70 per eV per atom. So large a change may come from a sharp peak, and is then unreliable."]}, "run_times": {"this_property": ["Our DFT code, r²SCAN single point with Bader charges (32 atoms, 256 k-points, spin-polarised): 2.8 min on 16 vCPUs (AMD EPYC)."]}}